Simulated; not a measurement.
{"formula": "KNaCe2Se4", "space_group": "P2/m", "property": "band gap", "method": {"name": "HSE06, without phonons or spin–orbit coupling", "program": "dft", "known_error": "We have no test on such magnets, and in our tests on 44 magnetic insulators of 3d metals HSE06 missed the measured gap by 0.7 eV on average."}, "notes": ["Whether the gap is direct is judged in the zone of the magnetic cell, which is twice as large as the crystal's primitive cell and folds its bands.", "The remaining notes are on the crystal's structure and ground state.", "r²SCAN leaves the 4f electron of trivalent Ce at the Fermi level, which can make an insulator a metal. A partly filled 4f shell has several states in r²SCAN, and a calculation can end in one that is up to 0.1 eV per atom above the lowest.", "r²SCAN+rVV10 can choose the wrong magnetic order, or give one to a crystal that really has none."], "caution": "The crystal's structure or ground state is in some doubt; see the notes after the results.", "values": {"band_gap_eV": 2.99, "gap_type": "direct", "least_direct_gap_eV": 2.99}, "structure": {"cell": {"a": 7.521, "b": 4.341, "c": 7.653, "beta": 109.2}, "sites": [["K", "1a", 0, 0, 0], ["Na", "1e", 0.5, 0.5, 0], ["Ce", "1f", 0, 0.5, 0.5], ["Ce", "1g", 0.5, 0, 0.5], ["Se", "2m", 0.2461, 0, 0.7271], ["Se", "2n", 0.2622, 0.5, 0.2777]], "relaxed_in": "r²SCAN+rVV10", "starting_structure": "a calculated one from the Alexandria database"}, "ground_state": {"method": "r²SCAN+rVV10", "program": "dft", "energy_above_hull_meV_per_atom": 15, "band_gap_eV": 0.84, "magnetic_order": "antiferromagnetic", "kind_of_order_is_decided_in_this_method": false}, "notes_on_the_results": {"notes": ["The remaining notes are on the crystal's structure and ground state.", "The magnetic order is undecided, since the lowest states are too close to rank with confidence.", "The gap depends on the order: in r²SCAN+rVV10 and on the same k-points, another state, with a net moment of 2.0 μB per formula unit, has a gap that is 0.07 eV narrower."]}, "run_times": {"this_property": ["HSE06 single point with band energies, with its SCF unconverged, 2 runs (16 atoms, 20 k-points, bands at 9 k-points, spin-polarised): 2.6 to 5.5 min each on 16 vCPUs (Intel Xeon).", "PBEsol+U single point, 2 runs (16 atoms, 6 k-points, spin-polarised): 49 s to 9.3 min each on 4 vCPUs (Intel Xeon).", "PBEsol+U search for the lowest filling of the orbitals (16 atoms, 6 k-points, spin-polarised, light settings): 2.2 min on 4 vCPUs (Intel Xeon).", "HSE06 single point with band energies (16 atoms, 20 k-points, bands at 9 k-points, spin-polarised): 18 min on 16 vCPUs (Intel Xeon).", "Together these used 7.8 vCPU-hours."]}}